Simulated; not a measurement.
{"formula": "Ca6Rh2In", "space_group": "Immm", "property": "electric field gradients and quadrupole couplings", "method": {"name": "r²SCAN", "program": "dft", "known_error": "These runs use the DFT code's usual PAW data, as the ground state did."}, "notes": ["The gradients are for atoms at rest. Vzz is the tensor's principal value of largest size. A coupling is the size of eQVzz/h, for the isotope's tabulated quadrupole moment Q (Stone, IAEA, INDC(NDS)-0833, 2021). A site's number counts its element's sites in the structure's order.", "Spin–orbit coupling is left out, which can move the gradients at and beside In. In our tests it moved some heavy elements' by next to nothing, and Bi's in Bi₂Se₃ by over half.", "The gradients are those of the magnetic state, whose order, uneven filling of the orbitals or slight distortion can give a site a gradient or an asymmetry that the structure's symmetry forbids. Where it makes a site's atoms differ, the largest is given. An NQR line leaves out the hyperfine field of that order, which would split it.", "The remaining notes are on the crystal's structure and ground state.", "r²SCAN can give a metal moments that are too large, or that the real one lacks, and can choose the wrong order."], "caution": "Some of these results are doubtful; see the notes after them.", "structure": {"cell": {"a": 9.487, "b": 9.728, "c": 10.985}, "sites": [["Ca", "8l", 0, 0.1777, 0.1625], ["Ca", "8m", 0.3004, 0, 0.2432], ["Ca", "8n", 0.3188, 0.2943, 0], ["Rh", "4e", 0.1898, 0, 0], ["Rh", "4i", 0, 0, 0.3761], ["In", "2b", 0, 0.5, 0.5], ["In", "2d", 0.5, 0, 0.5]], "relaxed_in": "r²SCAN", "starting_structure": "a calculated one from the Alexandria database"}, "values": {"sites": {"Ca1": {"Vzz_1e21_V_per_m2": 1.94, "asymmetry": 0.55, "isotope": "43Ca", "quadrupole_coupling_size_MHz": 1.92, "highest_NQR_line_MHz": 0.398}, "Ca2": {"Vzz_1e21_V_per_m2": 2.82, "asymmetry": 0.76, "isotope": "43Ca", "quadrupole_coupling_size_MHz": 2.78, "highest_NQR_line_MHz": 0.558}, "Ca3": {"Vzz_1e21_V_per_m2": -2.78, "asymmetry": 0.11, "isotope": "43Ca", "quadrupole_coupling_size_MHz": 2.74, "highest_NQR_line_MHz": 0.587}, "Rh1": {"Vzz_1e21_V_per_m2": -7.18, "asymmetry": 0.34}, "Rh2": {"Vzz_1e21_V_per_m2": -4.53, "asymmetry": 0.28}, "In1": {"Vzz_1e21_V_per_m2": -9.41, "asymmetry": 0.82, "Vzz_axis": "along a (towards a neighbouring Rh)", "isotope": "115In", "quadrupole_coupling_size_MHz": 176, "highest_NQR_line_MHz": 27.6}, "In2": {"Vzz_1e21_V_per_m2": -7.0, "asymmetry": 0.44, "Vzz_axis": "along c", "isotope": "115In", "quadrupole_coupling_size_MHz": 131, "highest_NQR_line_MHz": 21.4}}}, "ground_state": {"method": "r²SCAN", "program": "dft", "energy_above_hull_meV_per_atom": 9, "magnetic_order": "antiferromagnetic"}, "notes_on_the_results": {"notes": ["At Ca1, Ca2, Ca3, Rh1 and Rh2, a coarser mesh of k-points may change the gradient by up to a quarter, or by 0.04 × 10²¹ V/m² where it is small.", "Where the asymmetry is near 1, Vzz's sign and axis say little."]}, "run_times": {"this_property": ["r²SCAN single point with electric field gradients (36 atoms, 96 k-points, spin-polarised): 9.9 min on 16 vCPUs (Intel Xeon).", "r²SCAN single point with electric field gradients on a coarser k-mesh as a check (36 atoms, 54 k-points, spin-polarised): 3.6 min on 16 vCPUs (Intel Xeon).", "Together these used 3.6 vCPU-hours."]}}